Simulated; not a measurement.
{"formula": "CeO2", "space_group": "Fm-3m", "property": "a dopant's or impurity's charge states, levels and formation energy", "of": {"defect": "interstitial K"}, "series": ["Guests between the atoms in CeO2 (Fm-3m)", "K between the atoms in different crystals"], "results": {"r²SCAN": {"method": {"name": "r²SCAN supercell at one k-point, searched from several starting structures in PBEsol, corrected for its size, and set against HSE06's band edges, with the energies of the states that are stable or nearly so from a larger supercell of 117 atoms", "program": "VASP 6.6.1 for the supercells and the alignment of the band edges, and our DFT code for the host's permittivities, gap in HSE06 and competing phases, with our own scripts for the search, the relaxations and the size correction", "known_error": "As it's run here, against 10 measured levels of interstitials (all in Si or Ge), this method was 0.08 eV off on average, or 7% of the gap (18% at worst), where guessing mid-gap is 27% off. Any that it didn't find in the gap (2) count as at its edge. That passed our mark. The tests of the method as it's run here weren't blind: the calculation, and our rules for which values count, were refined after results on those cases had been seen, though nothing was fitted to them. Formation energies were checked only for 8 interstitial 3d metals in Si, and were 0.43 eV (16%) from measured ones on average, and mostly too low.", "formation_energies": "They are VASP's, all raised by 0.02 eV, which is our DFT code's difference from it on single points at a charge of +1, each with its own elements. That is because VASP's PAW files here are lighter."}, "values": {"host_band_gap_in_HSE06_eV": 3.63, "stable_charges": [1, 0], "further_charges_may_be_stable": true, "transition_levels": [{"charges": "+1/0", "rests_on": "the carrier's orbital in the distorted cell without it, which avoids self-interaction", "above_valence_band_eV": 3.2, "below_conduction_band_eV": 0.42, "kind": "electron localised at the defect"}], "formation_energy_with_fermi_level_at_valence_band_top_eV": {"+1": 0.79, "0": 3.99}, "formation_energy_with_fermi_level_in_mid_gap_eV": 2.6, "growth_for_these_energies": {"favours_the_defect": "most", "chemical_potentials_from_elements_at_0_K_eV": {"K": -0.71}, "in_equilibrium_with": ["solid K₂CeO₃ (structure by analogy)", "solid Ce₁₁O₂₀ from the Materials Project"]}, "unpaired_electrons": {"+1": 0, "0": 1}, "capture_of_a_carrier": {"charge_before": 0, "captures": "hole", "zero_phonon_line_eV": 3.2, "relaxation_energy_eV": 0.45, "mean_phonon_energy_meV": 62, "huang_rhys_factor": 7.2, "classical_barrier_to_nonradiative_capture_eV": 4.24, "emission_peak_if_radiative_eV": 2.76, "emission_width_at_300_K_eV": 0.43}}, "bader_charges": {"method": "Bader's partition of r²SCAN's density in our DFT code, on VASP's structures and spins, in units of e. They are usually much smaller than formal charges.", "by_the_cell's_charge": {"+1": {"guest": 0.73, "nearest_neighbours": [{"element": "Ce", "count": 6, "mean_charge": 2.38, "in_the_perfect_crystal": 2.41}, {"element": "O", "count": 8, "mean_charge": -1.21, "in_the_perfect_crystal": -1.2}]}}}, "second_code": {"method": "Our DFT code repeated the stable states in r²SCAN as single points on VASP's structures and spins, with its own PAW files and its own energies of the elements. It then searched each for a lower electronic state, with the spin free and the atoms held. The structures, the band edges, any change in a larger supercell and any hydrogen-like estimate are taken from the first calculation, so those aren't checked. For a localised carrier only the closed shell at its structure was repeated, since its energy is taken from that.", "levels_above_valence_band": {"(+1/0)": {"VASP_eV": 3.2, "dft_eV": 3.21, "difference_as_percent_of_the_gap": 0.1}}, "formation_energy_from_the_elements_in_mid_gap": {"VASP_eV": 1.87, "dft_eV": 1.9, "difference_as_percent": 1.1}, "search_by_charge": {"+1": "It found no state more than 0.05 eV lower."}}}, "HSE06": {"method": {"name": "HSE06 supercell at one k-point, with the atoms relaxed from where r²SCAN left them after a search in PBEsol, and corrected for its size, with r²SCAN's changes of energy in a larger supercell of 117 atoms", "program": "Our DFT code, after the semilocal runs in VASP 6.6.1, with our own scripts for the search, the relaxations and the size correction", "known_error": "As it's run here, against 9 measured levels of interstitials (all in Si or Ge), this method was 0.13 eV off on average, or 12% of the gap (28% at worst), where guessing mid-gap is 26% off. Any that it didn't find in the gap (2) count as at its edge. That missed our pass mark, since it lacked over a fifth of the levels. It gave no value for 1 more. The tests of the method as it's run here weren't blind: the calculation, and our rules for which values count, were refined after results on those cases had been seen, though nothing was fitted to them."}, "values": {"host_band_gap_eV": 3.63, "stable_charges": [1, 0], "further_charges_may_be_stable": true, "transition_levels": [{"charges": "+1/0", "above_valence_band_eV": 2.94, "below_conduction_band_eV": 0.69}], "capture_of_a_carrier": {"charge_before": 0, "captures": "hole", "zero_phonon_line_eV": 2.94, "relaxation_energy_eV": 0.81, "mean_phonon_energy_meV": 63, "huang_rhys_factor": 12.9, "classical_barrier_to_nonradiative_capture_eV": 1.4, "emission_peak_if_radiative_eV": 2.13, "emission_width_at_300_K_eV": 0.58}}}, "DD-RSH-CAM": {"method": {"name": "DD-RSH-CAM supercell at one k-point, with the atoms relaxed from where r²SCAN left them after a search in PBEsol, and corrected for its size, with r²SCAN's changes of energy in a larger supercell of 117 atoms", "program": "Our DFT code, after the semilocal runs in VASP 6.6.1, with our own scripts for the search, the relaxations and the size correction", "known_error": "As it's run here, against 9 measured levels of interstitials (all in Si or Ge), this method was 0.23 eV off on average, or 20% of the gap (54% at worst), and mostly too high, where guessing mid-gap is 26% off. Any that it didn't find in the gap (2) count as at its edge. That missed our pass mark, since it lacked over a fifth of the levels. It gave no value for 1 more. The tests of the method as it's run here weren't blind: the calculation, and our rules for which values count, were refined after results on those cases had been seen, though nothing was fitted to them."}, "values": {"host_band_gap_eV": 5.13, "stable_charges": [1, 0], "further_charges_may_be_stable": true, "transition_levels": [{"charges": "+1/0", "above_valence_band_eV": 3.36, "below_conduction_band_eV": 1.78}], "capture_of_a_carrier": {"charge_before": 0, "captures": "hole", "zero_phonon_line_eV": 3.36, "relaxation_energy_eV": 1.02, "mean_phonon_energy_meV": 64, "huang_rhys_factor": 15.8, "classical_barrier_to_nonradiative_capture_eV": 1.35, "emission_peak_if_radiative_eV": 2.34, "emission_width_at_300_K_eV": 0.65}}}}, "agreement": "The functionals r²SCAN, HSE06 and DD-RSH-CAM agree that this defect can turn positive (a donor level), and that it is stable at a charge of +1 and 0. A level counts here however deep it is, and needn't dope the crystal. Further charges may be stable in each. The one level that can be compared is (+1/0): r²SCAN, HSE06 and DD-RSH-CAM put it 88%, 81% and 65% of the way up their gaps, and differ by 23% of the gap. These results aren't independent: the hybrids start from r²SCAN's structures and spins, or from each other's, and try no other charge, and r²SCAN takes HSE06's band edges.", "formation_energy_from_the_elements_in_mid_gap": {"about": "The guest comes from its element at 0 K, and any atom that it replaces returns to its own, so no compound limits their chemical potentials. The Fermi level is in the middle of HSE06's gap, and each method has its own lowest charge there. The elements have r²SCAN's structures and magnetic orders in each method, but for weak moments and moves worth under 0.05 eV, and any change that r²SCAN found in a larger supercell is added in each. Unless it's noted otherwise, the r²SCAN and rev-vdW-DF2 values are VASP's, shifted by our DFT code's difference from it on single points in r²SCAN. The HSE06 value comes from the same code and supercells as its levels, with no dispersion forces. The rev-vdW-DF2 value comes from single points in VASP on r²SCAN's structures and spins, at each charge within 0.5 eV of the lowest in r²SCAN. HSE06's and rev-vdW-DF2's formation energies haven't been checked against measurements.", "r²SCAN": {"program": "VASP, shifted towards our DFT code", "charge": 1, "energy_eV": 1.9}, "HSE06": {"program": "our DFT code", "charge": 1, "energy_eV": 1.98, "by_charge_with_fermi_level_at_valence_band_top_eV": {"+1": 0.17, "0": 3.11}}, "rev-vdW-DF2": {"program": "VASP, shifted towards our DFT code", "charge": 1, "energy_eV": 1.93}, "agreement": {"on_the_sign": "they agree", "spread_eV": 0.08, "spread_as_percent_of_the_mean_size": 4}}, "explaining_quantities": {"about": "These are for the first supercell, and the charges that came out stable, except those whose energy is only an estimate. Each functional relaxes from the last one's structure, and stops once it's predicted to gain under 8 meV more (16 in r²SCAN, after its first step), so distances may be a few hundredths of an Å off its own minimum, or still the last one's. One k-point can split bonds that should be equal, by as much as 6% for a soft centre in a narrow gap, and so a splitting of that size doesn't show a real distortion. A guest's move off its site may be false too. Orbitals are Kohn–Sham ones at the supercell's one k-point, which misses the band edges, and count from that functional's own valence-band top with no correction for the cell's charge, so they aren't transition levels. The nearest atoms needn't all be bonded.", "host_band_edges_on_r²SCAN's_structure_with_the_mean_potentials_aligned": {"r²SCAN": {"valence_band_top_eV": 0.0, "conduction_band_bottom_eV": 2.16}, "HSE06": {"valence_band_top_eV": -0.56, "conduction_band_bottom_eV": 3.07}}, "host_static_permittivity_in_r²SCAN_principal_values": [28.2, 28.2, 28.2], "r²SCAN": {"moments_and_shares": "within VASP's atomic spheres", "by_charge": {"+1": {"no_atom_moved_in_this_functional": true, "nearest_atoms_Å": {"O": [2.44, 2.44, 2.44, 2.44, 2.44, 2.44, 2.44, 2.44], "Ce": [2.88, 2.88, 2.88, 2.88]}, "largest_move_of_a_host_atom_Å": 0.17, "the_cell's_moment_μB": 0, "highest_filled_orbital": {"eV": -0.24, "percent_on_the_guest": 0}, "lowest_empty_orbital": {"eV": 2.16, "percent_on_the_guest": 0}}, "0": {"nearest_atoms_Å": {"O": [2.44, 2.44, 2.44, 2.44, 2.44, 2.44, 2.44, 2.44], "Ce": [2.87, 2.87, 2.88, 2.88]}, "largest_move_of_a_host_atom_Å": 0.18, "percent_of_the_trapped_carrier_on_the_guest": 1}}}, "HSE06": {"moments_and_shares": "Hirshfeld's and Voronoi's, in our DFT code", "by_charge": {"+1": {"nearest_atoms_Å": {"O": [2.45, 2.45, 2.45, 2.45, 2.45, 2.45, 2.45, 2.45], "Ce": [2.9, 2.9, 2.91, 2.91]}, "largest_move_of_a_host_atom_Å": 0.19, "the_cell's_moment_μB": 0, "highest_filled_orbital": {"eV": -0.26, "percent_on_the_guest": 0}, "lowest_empty_orbital": {"eV": 3.69, "percent_on_the_guest": 0}}, "0": {"nearest_atoms_Å": {"O": [2.45, 2.45, 2.46, 2.46, 2.46, 2.46, 2.46, 2.46], "Ce": [2.86, 2.91, 2.9, 2.91]}, "largest_move_of_a_host_atom_Å": 0.2, "the_cell's_moment_μB": 1, "moment_on_the_guest_μB": 0.0, "highest_filled_orbital": {"eV": 2.66, "percent_on_the_guest": 0}, "lowest_empty_orbital": {"eV": 3.68, "percent_on_the_guest": 0}}}}, "DD-RSH-CAM": {"moments_and_shares": "Hirshfeld's and Voronoi's, in our DFT code", "by_charge": {"+1": {"nearest_atoms_Å": {"O": [2.45, 2.45, 2.45, 2.45, 2.45, 2.45, 2.45, 2.45], "Ce": [2.91, 2.91, 2.92, 2.92]}, "largest_move_of_a_host_atom_Å": 0.21, "the_cell's_moment_μB": 0, "highest_filled_orbital": {"eV": -0.26, "percent_on_the_guest": 0}, "lowest_empty_orbital": {"eV": 5.16, "percent_on_the_guest": 0}}, "0": {"nearest_atoms_Å": {"O": [2.46, 2.46, 2.46, 2.46, 2.46, 2.46, 2.47, 2.47], "Ce": [2.86, 2.91, 2.91, 2.92]}, "largest_move_of_a_host_atom_Å": 0.2, "the_cell's_moment_μB": 1, "moment_on_the_guest_μB": 0.0, "highest_filled_orbital": {"eV": 1.71, "percent_on_the_guest": 0}, "lowest_empty_orbital": {"eV": 5.16, "percent_on_the_guest": 0}}}}}, "structure": {"host": {"relaxed_in": "r²SCAN", "relaxed_by": "our DFT code", "cell": {"a": 5.438}, "sites": [["Ce", "4a", 0, 0, 0], ["O", "8c", 0.25, 0.25, 0.25]], "starting_structure": "a measured one from the Crystallography Open Database"}, "defect_in_r²SCAN": {"supercell_vectors_Å": [[-2.719, 5.438, 8.156], [8.156, 5.438, 2.719], [-8.156, 5.438, -2.719]], "the_16_nearest_atoms_from_the_guest_by_charge_Å": {"+1": [["O", -1.42, 1.4, 1.4], ["O", -1.41, -1.41, 1.4], ["O", -1.4, -1.4, -1.42], ["O", -1.4, 1.4, -1.42], ["O", 1.42, 1.4, -1.4], ["O", 1.41, -1.4, 1.41], ["O", 1.42, -1.4, -1.4], ["O", 1.4, 1.41, 1.41], ["Ce", 0.0, -2.88, 0.0], ["Ce", 0.0, 2.88, 0.0], ["Ce", 0.01, 0.0, -2.88], ["Ce", 2.88, 0.0, 0.01], ["Ce", -0.01, 0.0, 2.89], ["Ce", -2.89, 0.0, -0.01], ["O", -1.36, 4.1, 1.35], ["O", 1.35, -4.1, 1.36]], "0": [["O", -1.36, 1.43, 1.43], ["O", -1.35, -1.43, -1.45], ["O", -1.34, 1.43, -1.45], ["O", -1.36, -1.43, 1.43], ["O", 1.43, 1.39, 1.4], ["O", 1.44, 1.39, -1.39], ["O", 1.43, -1.39, 1.4], ["O", 1.44, -1.39, -1.4], ["Ce", 0.01, -2.87, 0.01], ["Ce", 0.01, 2.87, 0.01], ["Ce", 0.0, 0.0, 2.88], ["Ce", 0.01, 0.0, -2.88], ["Ce", -2.88, 0.0, -0.01], ["Ce", 2.9, 0.0, 0.01], ["O", 1.37, -4.1, -1.34], ["O", 1.37, 4.1, -1.34]]}}}, "notes": {"on all the methods": ["Charges from +1 to −1 were calculated, in a supercell of 60 atoms whose images lie 10.2 Å apart. There, at one mean-value k-point, away from Γ, VASP relaxed 21 defect structures with PBEsol, and then, with r²SCAN, the best at each charge that the defect held. A relaxation stops, often at its first step in the second functional, once it is predicted to gain under 4 meV more in the first or 8 meV in the second (16 after its first step), and that gain is counted. One that runs out of steps may have up to 50 meV left. The size correction (after Kumagai and Oba) uses a static permittivity of 28. Of the structures in PBEsol, 16 began from random places, at a charge of +1. An earlier best structure at each such charge was also relaxed further in PBEsol, towards a tolerance of 0.2 meV. Where PBEsol left other forms near the best there, the lowest few were relaxed in r²SCAN too. That stage found no clearly lower state that is counted.", "Much of the conduction-band bottom lies on Ce, whose 4f levels r²SCAN misplaces, so the defect's levels are less sure than usual.", "Only its likeliest places and some random ones were calculated, so a lower one may have been missed.", "A guest that takes a host atom's site, and leaves that atom between the others, can count as this defect too, but the search often misses such forms. The values aren't compared with those of the two as separate defects, which may cost less.", "Only the nearest neighbours are listed, so longer bonds may be left out.", "Every value leaves out spin–orbit coupling, which in r²SCAN narrows the host's gap by 0.07 eV (3%).", "The host was relaxed with its symmetry kept. On a coarser k-mesh that both codes took, VASP's gap with the supercell's PAW files differs from our DFT code's in HSE06 by −0.149 eV (−4.1%), and in DD-RSH-CAM by −0.248 eV (−4.8%). The conduction-band bottom is set by our DFT code's gap, so depths below it from VASP's cells would change by as much against VASP's own.", "DD-RSH-CAM's share of exact exchange comes from the electronic permittivity in r²SCAN, and wasn't made self-consistent. Fitted to the screening in the random-phase approximation on r²SCAN's bands, its inverse range is 1.46 Å⁻¹.", "The search can still miss a lower structure. In 91 settled defects of a random sample, twelve further random starting structures at each charge that they held lowered the least energy at some Fermi level by over 0.1 eV in 11, in r²SCAN's first supercell. The median of those falls was 0.4 eV (17% of the gap), and the largest 1.9 eV. Counting unstable charges too, 27 of 424 states fell by over 0.1 eV. This record's search had one more round than was tested there, and how often that still misses a structure wasn't measured.", "To scale any error here, 0.1 eV is 2.8% of this crystal's gap in HSE06. The tests and other runs of ours that the methods' notes cite mostly used earlier builds of the programs."], "on r²SCAN": ["Aligned by the mean electrostatic potential, HSE06's valence-band top lies 0.56 eV below r²SCAN's, and its conduction-band bottom 0.91 eV above r²SCAN's, whose gap is 2.16 eV with the supercell's settings. Unless it is said below, a deep level stays put while those edges move, so its depth changes by that edge's shift.", "With r²SCAN, VASP also relaxed the states that are stable or nearly so in a larger supercell, of 117 atoms whose images lie 12.8 Å apart, and corrected them likewise. That changed their energies by −0.06 eV at +1 and −0.07 eV at 0 with the electron trapped. The results include those changes, while the structures and the relaxation that follows a capture are the first cell's. Any other charge takes the change of the nearest one that was repeated without a trapped carrier. Counting from the valence-band top, the first cell alone gave (+1/0) at 3.21 eV.", "At the level (+1/0) the electron is localised on a single Ce (one with 8 O neighbours). Its energy is taken from the orbital that it fills, in the distorted cell with that orbital empty, since r²SCAN would spread it out, and moves with the conduction-band bottom from r²SCAN to HSE06. It isn't known whether the defect can turn negative, since no starting structure put a second electron into the first one's distortion.", "At a charge of +1, it has 8 O at 2.44 Å and 6 Ce at 2.88 Å. At a charge of 0 the defect has the localised electron. 89% of its orbital is on one Ce. The Ce's 8 bonds to O, of 2.27 to 2.48 Å, lengthen by 0.06 Å.", "From its element at 0 K, whatever else that would form, it costs 0.71 eV less.", "At a charge of 0 the defect can capture a hole from the valence-band top, which frees 3.20 eV. The atoms then move, by 0.9 amu^½ Å in mass-weighted distance, and give 0.45 eV to phonons, so the emission peaks at 2.76 eV. Of that relaxation, 0.19 eV is the correction for the cell's size, mostly for the ions' polarisation beyond it. The motion and its forces are only those within the cell. By the forces that set off that motion, the phonons' mean energy is 62 meV, and so the Huang–Rhys factor is 7.2. That makes the band 0.39 eV wide at half its height in the cold, and 0.43 eV at 300 K. The two states' parabolas cross 4.2 eV up, which is the classical barrier to capture without light. Any error in HSE06's gap passes into these energies. Stiff modes rule the phonons' mean energy, so the Huang–Rhys factor is a lower bound. In our tests of an earlier version of this method in GaN, emission peaks were 0.15 to 0.9 eV too low, or 4 to 26% of its gap.", "By this method an electron also traps itself in the perfect crystal, by 0.25 eV, so no more than the rest of its depth binds it to the defect.", "O₂ is taken as no richer than at 1000 K and 1 bar, and all else is at 0 K.", "HSE06 often makes so wide a gap too narrow, by a few tenths of an eV or, in the widest, by over 2 eV, so levels may lie further from one edge or both than is given, and one just inside the true gap may be missed. The edges' error also passes into the formation energies of charged states, and of those with a shallow or localised carrier.", "The chemical potentials rest on energies at 0 K in r²SCAN, by our DFT code, of the elements, the host and any competing phases, each relaxed within its symmetry and searched for lower magnetic states in small cells. Those phases were picked from lists of known and predicted crystals by earlier calculations and learned potentials' estimates, so one may have been missed. Unmeasured cells that seem to be only the host with a little of the guest weren't counted.", "The potentials depend on a compound of which our lists have no measured structure. If it isn't really so stable, the defect would usually cost less."], "on HSE06": ["Our DFT code then relaxed the perfect cell and two of the defect's structures in HSE06, on the same lattice. The perfect cell's atoms hardly moved. The valence-band top is the perfect cell's highest level, moved by HSE06's step from its k-point to the true top, and the gap of 3.6 eV is HSE06's by our DFT code.", "At each structure's end our DFT code searched for a lower electronic state, with the net spin free. The atoms were held in that search, so it can miss a state that is lower only once they have moved. For the states that count it found none more than 0.03 eV lower.", "With r²SCAN, VASP also relaxed the states that are stable or nearly so in a larger supercell, of 117 atoms whose images lie 12.8 Å apart, and corrected them likewise. That changed their energies by −0.06 eV at +1 and −0.07 eV at 0. HSE06 wasn't run in that cell, and its energies at those charges are given the same changes. Any other charge takes the change of the nearest one that was repeated without a trapped carrier. Where its own electron is spread and not trapped, that state takes the change of the one without it.", "As the Fermi level rises through the gap, the defect's charge goes from +1 to 0. (+1/0) lies 2.94 eV above the valence-band top and 0.69 eV below the conduction-band bottom. No negative state was found to be stable in the gap (but no starting structure put a second electron into the first one's distortion).", "Counting from the valence-band top, the study from r²SCAN's energies, in the same gap, has (+1/0) at 3.20 eV. That study's energy at a charge of 0 isn't plain r²SCAN's, whose self-interaction tends to spread a carrier. The trapped electron's energy is taken from its orbital, as calculated in the same structure without that carrier.", "At a charge of +1, it has 8 O at 2.45 Å and 6 Ce at 2.91 Å. At a charge of 0, with one unpaired electron and 92% of the atoms' spin on one Ce, it has 8 O at 2.46 Å and 6 Ce at 2.86 to 2.93 Å.", "The defect's own relaxation in HSE06 gained 0.04 eV at +1 and 0.10 eV at 0. With self-interaction taken out, the study in r²SCAN traps an electron 0.42 eV from the conduction-band bottom, at a charge of 0. Methods can differ by half an eV or more on such a carrier, even on one structure.", "At a charge of 0 the defect can capture a hole from the valence-band top, which frees 2.94 eV. The atoms then move, by 1.3 amu^½ Å in mass-weighted distance, and give 0.81 eV to phonons, so the emission peaks at 2.13 eV. Of that relaxation, 0.24 eV is the correction for the cell's size, mostly for the ions' polarisation beyond it. The motion and its forces are only those within the cell. By the forces that set off that motion, the phonons' mean energy is 63 meV, and so the Huang–Rhys factor is 13. That makes the band 0.53 eV wide at half its height in the cold, and 0.58 eV at 300 K. The two states' parabolas cross 1.4 eV up, which is the classical barrier to capture without light. Any error in HSE06's gap passes into these energies. Stiff modes rule the phonons' mean energy, so the Huang–Rhys factor is a lower bound. This hybrid's light, as it's calculated here, wasn't checked against measurement.", "HSE06 often makes so wide a gap too narrow, by a few tenths of an eV or, in the widest, by over 2 eV, so levels may lie further from one edge or both than is given, and one just inside the true gap may be missed."], "on DD-RSH-CAM": ["Our DFT code then relaxed the perfect cell and two of the defect's structures in DD-RSH-CAM, on the same lattice. The perfect cell's atoms hardly moved. The valence-band top is the perfect cell's highest level, moved by DD-RSH-CAM's step from its k-point to the true top, and the gap of 5.1 eV is DD-RSH-CAM's by our DFT code. DD-RSH-CAM's share of exact exchange falls from 100% at short range to 15% at long range, which is the inverse of the crystal's electronic permittivity, and is half way between at 0.3 Å. Where a band edge is made of f levels, DD-RSH-CAM's gap can be far too wide. In our tests of CeO₂ and ThO₂, whose f shells are empty, it is 5.0 and 7.3 eV, where HSE06 gives 3.6 and 6.1.", "At each structure's end our DFT code searched for a lower electronic state, with the net spin free. The atoms were held in that search, so it can miss a state that is lower only once they have moved. For the states that count it found none more than 0.03 eV lower.", "With r²SCAN, VASP also relaxed the states that are stable or nearly so in a larger supercell, of 117 atoms whose images lie 12.8 Å apart, and corrected them likewise. That changed their energies by −0.06 eV at +1 and −0.07 eV at 0. DD-RSH-CAM wasn't run in that cell, and its energies at those charges are given the same changes. Any other charge takes the change of the nearest one that was repeated without a trapped carrier. Where its own electron is spread and not trapped, that state takes the change of the one without it.", "As the Fermi level rises through the gap, the defect's charge goes from +1 to 0. (+1/0) lies 3.36 eV above the valence-band top and 1.78 eV below the conduction-band bottom. No negative state was found to be stable in the gap (but no starting structure put a second electron into the first one's distortion).", "Counting from the valence-band top, the study from r²SCAN's energies, in HSE06's gap of 3.6 eV, has (+1/0) at 3.20 eV. That puts (+1/0) 0.42 eV below HSE06's conduction-band bottom. That study's energy at a charge of 0 isn't plain r²SCAN's, whose self-interaction tends to spread a carrier. The trapped electron's energy is taken from its orbital, as calculated in the same structure without that carrier.", "At a charge of +1, it has 8 O at 2.45 Å and 6 Ce at 2.92 Å. At a charge of 0, with one unpaired electron and 98% of the atoms' spin on one Ce, it has 8 O at 2.46 Å and 6 Ce at 2.86 to 2.94 Å.", "The defect's own relaxation in DD-RSH-CAM gained 0.07 eV at +1 and 0.18 eV at 0. With self-interaction taken out, the study in r²SCAN traps an electron 0.42 eV from the conduction-band bottom, at a charge of 0. Methods can differ by half an eV or more on such a carrier, even on one structure.", "At a charge of 0 the defect can capture a hole from the valence-band top, which frees 3.36 eV. The atoms then move, by 1.4 amu^½ Å in mass-weighted distance, and give 1.02 eV to phonons, so the emission peaks at 2.34 eV. Of that relaxation, 0.26 eV is the correction for the cell's size, mostly for the ions' polarisation beyond it. The motion and its forces are only those within the cell. By the forces that set off that motion, the phonons' mean energy is 64 meV, and so the Huang–Rhys factor is 16. That makes the band 0.60 eV wide at half its height in the cold, and 0.65 eV at 300 K. The two states' parabolas cross 1.3 eV up, which is the classical barrier to capture without light. Any error in DD-RSH-CAM's gap passes into these energies. Stiff modes rule the phonons' mean energy, so the Huang–Rhys factor is a lower bound. This hybrid's light, as it's calculated here, wasn't checked against measurement."]}, "run_times": ["HSE06 single point, with a search for lower states, in our DFT code, 2 runs (60 to 61 atoms): 304 to 368 s each on 8 vCPUs (AMD EPYC).", "HSE06 relaxation, with a search for lower states, in our DFT code, 3 runs (60 to 61 atoms): 157 to 7,061 s each on 8 vCPUs (AMD EPYC, Intel Xeon).", "HSE06 band edges of the host in our DFT code (3 atoms): 9 s on 16 vCPUs (AMD EPYC).", "DD-RSH-CAM single point, with a search for lower states, in our DFT code, 2 runs (60 to 61 atoms): 549 to 804 s each on 8 vCPUs (AMD EPYC, Intel Xeon).", "DD-RSH-CAM relaxation, with a search for lower states, in our DFT code, 3 runs (60 to 61 atoms): 226 to 6,945 s each on 8 vCPUs (AMD EPYC, Intel Xeon).", "DD-RSH-CAM band edges of the host in our DFT code (3 atoms): 10 s on 16 vCPUs (AMD EPYC).", "HSE06 single point of a reference in our DFT code (1 atoms): 16 s on 8 vCPUs (AMD EPYC).", "r²SCAN single point, with a search for lower states, in our DFT code, 3 runs (60 to 61 atoms): 41 to 188 s each on 8 vCPUs (AMD EPYC, Intel Xeon).", "r²SCAN single point of a reference in our DFT code (1 atoms): 4 s on 8 vCPUs (AMD EPYC)."]}